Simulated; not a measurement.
{"formula": "Cr4OF11", "space_group": "P-1", "property": "effective masses", "method": {"name": "r²SCAN+U without spin–orbit coupling or phonons, as the bare bands' conductivity masses, averaged over each edge's carriers at 300 K", "program": "The DFT code and BoltzTraP2 26.3.1"}, "notes": ["A carrier's mass is the harmonic mean over directions.", "The distance to the next band is the least at one k-point, among the states within 0.1 eV of the edge.", "A density-of-states mass is that of one band with both spins which would hold as many carriers.", "The moments are held in their order, which a real crystal may have lost at 300 K. Another order, even of nearly the same energy, can halve or double a heavy mass.", "Values are capped at 50 mₑ. A heavier mass is only rough, and the interpolation's noise can make it far too light.", "The calculated cell is nearly 4 copies of a smaller one. That folds the bands, so the next band can be the same one, brought from another wavevector.", "These masses can depend strongly on the U, and with the same U two codes differed by a quarter in one of our tests. Real carriers in such a crystal may hop as small polarons, which are left out.", "The remaining notes are on the crystal's structure and ground state.", "In our tests on five chlorides and bromides, the gap in r²SCAN with a U was up to 1.5 eV too narrow. We have tested no fluoride, whose gap may be several eV too narrow.", "r²SCAN+U can choose the wrong magnetic order, or give one to a crystal that really has none."], "caution": "Some of these results are doubtful; see the notes after them.", "structure": {"cell": {"a": 4.929, "b": 5.218, "c": 16.343, "alpha": 84.72, "beta": 81.33, "gamma": 61.81}, "sites": [["Cr", "1a", 0, 0, 0], ["Cr", "1h", 0.5, 0.5, 0.5], ["Cr", "2i", 0.111, 0.141, 0.6284], ["Cr", "2i", 0.2406, 0.2727, 0.2548], ["Cr", "2i", 0.3796, 0.3675, 0.8734], ["O", "2i", 0.1948, 0.5659, 0.3132], ["F", "2i", 0.0585, 0.6838, 0.9369], ["F", "2i", 0.0919, 0.0988, 0.346], ["F", "2i", 0.0882, 0.72, 0.4698], ["F", "2i", 0.1655, 0.5229, 0.7776], ["F", "2i", 0.1566, 0.1504, 0.9039], ["F", "2i", 0.3036, 0.9488, 0.1895], ["F", "2i", 0.3452, 0.3453, 0.5958], ["F", "2i", 0.3424, 0.9675, 0.7196], ["F", "2i", 0.41, 0.7809, 0.0305], ["F", "2i", 0.4006, 0.41, 0.1566], ["F", "2i", 0.4361, 0.8169, 0.5633]], "relaxed_in": "r²SCAN+U (U = 1 eV on Cr)", "starting_structure": "a calculated one from the Alexandria database"}, "values": {"electron_mass_mₑ": 25, "electron_masses_by_direction_mₑ": {"at 3° from the normal to the ac plane": 13, "at 2° from a": 23, "normal to the ab plane": "over 50"}, "electron_density_of_states_mass_mₑ": 9.0, "effective_density_of_conduction_states_at_300_K_per_cm3": 6.8e+20, "distance_to_the_next_conduction_band_of_its_spin_eV": 0.0, "distance_to_the_conduction_bottom_of_the_other_spin_eV": 2.27, "hole_mass_mₑ": "over 50", "hole_masses_by_direction_mₑ": {"at 3° from b": 50, "at 7° from the normal to the bc plane": "over 50", "normal to the ab plane": "over 50"}, "hole_density_of_states_mass_mₑ": 15, "effective_density_of_valence_states_at_300_K_per_cm3": 1.5e+21, "distance_to_the_next_valence_band_of_its_spin_eV": 0.01, "distance_to_the_valence_top_of_the_other_spin_eV": 2.03}, "ground_state": {"method": "r²SCAN+U", "program": "dft", "energy_above_hull_meV_per_atom": 28, "magnetic_order": "ferromagnetic", "kind_of_order_is_decided_in_this_method": false}, "notes_on_the_results": {"notes": ["Electrons: 12.9 mₑ at 3° from the normal to the ac plane, 23.1 at 2° from a and 2400 normal to the ab plane, with a harmonic mean of 24.7. Their density-of-states mass, that of one band with both spins which would hold as many carriers as all their valleys do, is 9.04 mₑ. At the edge's own wavevector, the next band of its spin lies 0.01 eV higher. Among the states within 0.1 eV of the edge, that vertical distance falls to zero. The other spin's edge lies about 2.27 eV higher.", "Holes: 49.5 mₑ at 3° from b, 99 at 7° from the normal to the bc plane and 1300 normal to the ab plane, with a harmonic mean of 96. Their density-of-states mass, that of one band with both spins which would hold as many carriers as all their valleys do, is 15.4 mₑ. At the edge's own wavevector, the next band of its spin lies 0.04 eV lower. Among the states within 0.1 eV of the edge, that vertical distance falls to about 0.01 eV. The other spin's edge lies about 2.03 eV lower.", "The gap of these bands, 1.04 eV, is well under HSE06's, 2.69, but HSE06 can overstate the gaps of such compounds, so either may be the nearer.", "A check of the slopes at some points suggests that the interpolation makes the holes about 8% too heavy.", "The remaining notes are on the crystal's structure and ground state.", "The magnetic order is undecided, since the runs disagree on how the lowest states rank."], "on_the_method": {"known_error": "We have no test on magnets or on bands as narrow as its electrons' and holes', whose masses depend strongly on the functional and the U, and whose real carriers often hop as small polarons."}}, "run_times": {"this_property": ["r²SCAN+U single point with band energies, 5 runs (32 atoms, 112 k-points, spin-polarised): from 59 s (bands at 2 k-points) to 4.1 min (bands at 320 k-points) on 16 vCPUs (Intel Xeon), summing to 12 min.", "BoltzTraP2, band interpolation and Boltzmann transport (32 atoms, 9 bands, 117 irreducible k-points): 5 s on 4 vCPUs (AMD EPYC).", "Together these used 3.2 vCPU-hours."]}}